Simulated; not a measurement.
{"formula": "Pd6Cu2Zn", "space_group": "C2/m", "property": "plasma frequency and Fermi velocity", "method": {"name": "r²SCAN", "program": "The DFT code and BoltzTraP2 26.3.1", "known_error": "In our tests on 28 metals, its plasma frequencies missed the measured ones by 13% in the median and were mostly too high, most of all in the magnets Fe and FeSn, at 1.7 and 2.6 times the measured."}, "notes": ["BoltzTraP2 interpolated the bands from 10226 irreducible k-points. The sums over the Fermi surface are at 300 K, without spin–orbit coupling. The plasma frequency is Drude's, unscreened. All electrons are taken to have one mean free path λ, which isn't calculated. Correlations that make electrons heavier are left out."], "structure": {"cell": {"a": 8.28, "b": 3.922, "c": 7.997, "beta": 103.62}, "sites": [["Pd", "4i", 0.0023, 0, 0.323], ["Pd", "4i", 0.3335, 0, 0.4443], ["Pd", "4i", 0.3381, 0, 0.1036], ["Cu", "4i", 0.3268, 0, 0.774], ["Zn", "2a", 0, 0, 0]], "relaxed_in": "r²SCAN", "starting_structure": "a calculated one from the Alexandria database"}, "values": {"plasma_frequency_eV": 4.08, "rms_fermi_velocity_1e5_m_per_s": 3.6, "resistivity_times_mean_free_path_1e-16_ohm_m2": 13.3, "lowest_plasma_frequency_eV": 3.64, "highest_plasma_frequency_eV": 4.37, "resistivity_times_mean_free_path_along_best_axis_1e-16_ohm_m2": 11.0, "resistivity_times_mean_free_path_along_worst_axis_1e-16_ohm_m2": 17.3}, "ground_state": {"method": "r²SCAN", "program": "dft", "energy_above_hull_meV_per_atom": 25, "magnetic_order": "none"}, "notes_on_the_results": {"notes": ["The plasma frequency is 4.37 eV at 2° from c, 4.20 along b and 3.64 at 2° from the normal to the bc plane, with a root mean square of 4.08. On their own k-mesh, these sums have 0.69 states per eV and atom at the Fermi level.", "The resistivity times λ is 11.0 × 10⁻¹⁶ Ω m² along b, 13.1 at 6° from the normal to the ab plane and 17.3 at 6° from a, with a harmonic mean of 13.3.", "The remaining notes are on the crystal's structure and ground state.", "Another structure of this formula, one from Alexandria in space group Fmmm, lies 16 meV per atom below the crystal."]}, "run_times": {"this_property": ["r²SCAN single point with band energies, 23 runs (9 atoms, 384 k-points): from 13 s (bands at 929 k-points) to 41 s (bands at 432 k-points) on 16 vCPUs, summing to 10 min.", "BoltzTraP2, band interpolation and Boltzmann transport, 3 runs (9 atoms, 8 bands): from 8 s (164 irreducible k-points) to 15 s (1,214 irreducible k-points) on 4 vCPUs (AMD EPYC), summing to 33 s.", "BoltzTraP2, band interpolation and Boltzmann transport, 2 runs (9 atoms, 8 bands): 36 s (3,682 irreducible k-points) and 4.2 min (10,226 irreducible k-points) on 32 vCPUs (AMD EPYC).", "Together these used 5.4 vCPU-hours."]}}